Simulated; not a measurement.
{"title": "Diffusion of Sb through Mo₃Al, by Mo vacancies", "series": ["Guests in Mo₃Al, on the Mo site", "Sb in intermetallic compounds, on a host atom's site"], "method": "Plane-wave PAW DFT in our DFT code, in a neutral periodic cell of the ideal crystal, of fixed size, at 0 K, with no zero-point energy or spin–orbit coupling. The learned potentials PET-MAD-S 1.6 and PET-OMat-S 1.0 proposed starting structures, and give none of the values. r²SCAN relaxed them with quicker settings: a 2×2×2 k-mesh, a smearing of 0.2 eV, coarser grids, larger cores for a host's late metals, and plane waves that fade out around 390 eV. r²SCAN's energies are single points at those structures, on a 5×5×5 mesh (interpolated from a coarser one) with that cutoff at 450 eV and a search for lower electronic and magnetic states, and are extrapolated from a smearing of 0.1 eV to none. PBEsol, RPBE and optB86b-vdW gave single points on the coarse mesh, with spin only where r²SCAN has moments and with those structures stretched to each one's own lattice, and take r²SCAN's correction for the mesh.", "search": "As the barrier was high, each potential led a search of its own. In the one that is kept, the potential found 13 forms and tried 92 paths between them. Over both, r²SCAN made 27 relaxations, screened the saddles that could matter by single points, and made 16 climbing-image elastic bands, from bent starts. No saddle's vibrations were calculated. The search allows one vacancy, within 4.7 Å of the guest, and at most one host atom on a wrong site, so it leaves out clusters of vacancies. This is diffusion through the perfect lattice, while in a real film grain boundaries are often much faster.", "definitions": "The migration barrier is the highest saddle of the lowest path found on which the guest can travel without end, over the defect's lowest form. The pair has to travel as a whole, so the vacancy must also get round the guest, or leave it and come back. A binding energy is positive where the two attract. The activation energies are the highest saddle over the lone guest on its site, with and without the cost of making the vacancy, and hold at low temperature while few guests are paired. But where a vacancy costs less than the binding energy, most guests on these sites are paired in equilibrium, so the one with equilibrium vacancies counts from the pair, and equals the migration barrier. Clusters aren't allowed for. A guest that prefers another sort of site has to pay that difference too. A removed host atom goes to a reservoir at either of two limits. Each is where the host meets that pure element (body-centred cubic Mo; face-centred cubic Al) or, if that comes first, where the other element's vacancies cost nothing. Each method has its own limits, which are named as in r²SCAN. These are outer bounds, which ignore antisites, the host's other compounds and any that the guest would form. A relaxation volume is by how much the defect would swell a free crystal, and directions are on the conventional cell's three axes.", "known_errors": "Against measurements, the main method's activation energies with equilibrium vacancies, taken at a pure element's chemical potential or midway between the two and not at these records' narrower limits, were 51% off on average (2.25 eV, and at worst 101% too high, for Mo in MoSi₂) for 10 cases in TiC, ZrC, NbC, NiAl, MoSi₂, TiSi₂, CoSi₂ and TiN, and 9 were too high. That misses our mark for the values. The other functionals erred alike. The cell's size and the search's limits explain a part. The rest, which wasn't tested, is probably that real samples are off stoichiometry, and diffuse by clusters of defects or along boundaries. So diffusion in a real film may be many decades faster. The barrier wasn't checked apart from the other terms. In tests, a final mesh 1.6 times as dense moved 9 barriers by 0.01 eV on average (0.4% of their size, and 0.03 eV at most), and 21 vacancies' formation energies by 0.03 eV on average (1.4% of their size, and 0.13 eV at most). Cells of twice the size moved 14 barriers by 0.09 eV on average (3.0% of their size, and 0.39 eV at most), and 12 vacancies' formation energies by 0.07 eV on average (2.3% of their size, and 0.29 eV at most). VASP in our DFT code's place moved 7 barriers by 0.01 eV on average (0.3% of their size, and 0.02 eV at most), and 4 vacancies' formation energies by 0.01 eV on average (0.3% of their size, and 0.02 eV at most). The search can miss a lower path or form. Of 53 routes that a test searched again, twice as hard and with other potentials, 4 ended with a saddle or a resting form over 0.1 eV lower, and 2 with one that much higher, by up to 23% of the barrier. Binding energies are less sure in proportion. The denser mesh moved 7 of them by 0.03 eV on average (9% of their size, and 0.06 eV at most), and the larger cells moved 10 by 0.04 eV (10%, and 0.14 eV at most).", "doubts": ["Some of these results are doubtful; see the notes after them."], "host": {"name": "Mo₃Al", "structure": "Cr₃Si type (A15)", "space_group": "Pm-3n (223)", "r²SCAN lattice constants, Å": [4.947, 4.947, 4.947], "r²SCAN bulk modulus, GPa": 235, "supercell": "128 sites, at least 13.99 Å from their images", "formation energy, eV per atom": {"r²SCAN": -0.26, "PBEsol": -0.24, "RPBE": -0.23, "optB86b-vdW": -0.23}, "r²SCAN mean Bader charges, e": {"Mo": -0.39, "Al": 1.18}, "r²SCAN chemical potentials, in eV from the pure elements'": {"Mo-rich": {"Mo": 0.0, "Al": -1.03}, "Al-rich": {"Mo": -0.34, "Al": 0.0}}}, "values": {"migration barrier, eV": {"r²SCAN": 3.69, "PBEsol": 3.67, "RPBE": 3.41, "optB86b-vdW": 3.51}, "vacancy's formation energy, eV": {"against pure Mo": {"r²SCAN": 3.36, "PBEsol": 3.35, "RPBE": 3.05, "optB86b-vdW": 3.2}, "Mo-rich": {"r²SCAN": 3.36, "PBEsol": 3.35, "RPBE": 3.05, "optB86b-vdW": 3.2}, "Al-rich": {"r²SCAN": 3.02, "PBEsol": 3.03, "RPBE": 2.74, "optB86b-vdW": 2.9}}, "activation energy with equilibrium vacancies, eV": {"Mo-rich": {"r²SCAN": 5.27, "PBEsol": 5.27, "RPBE": 4.84, "optB86b-vdW": 4.99}, "Al-rich": {"PBEsol": 4.95, "RPBE": 4.53, "optB86b-vdW": 4.69}}, "r²SCAN binding energy of a pair 4.63 Å apart, partly with the quicker settings, eV": 0.13, "the path's highest hop that moves the guest": {"in which": "the guest moves 3.01 Å", "its top over the lowest pair, eV": {"r²SCAN": 2.45, "PBEsol": 2.39, "RPBE": 2.17, "optB86b-vdW": 2.26}}, "directions": "That barrier is for travel along [0 1 0] or any equivalent. A vacancy that goes further than 4.7 Å from the guest wasn't tried, and might open more directions at that barrier.", "migration barrier in all three dimensions (an upper bound), eV": {"r²SCAN": 3.77, "PBEsol": 3.79, "RPBE": 3.47, "optB86b-vdW": 3.62}}, "rates": {"about": "Each is log₁₀ of a rate in s⁻¹, as ν exp(−E/kT) with that functional's energy. ν is 4.4 THz, the frequency in a sine-shaped well of the limiting hop's r²SCAN height, length and mass. That leaves out the entropy and the number of equivalent hops, which can add two or more decades, and an error of 0.1 eV is 0.75 decades at 400 °C.", "one pair's passages over the highest saddle": {"100 °C": {"r²SCAN": -37.2, "PBEsol": -36.9, "RPBE": -33.4, "optB86b-vdW": -34.7}, "400 °C": {"r²SCAN": -15.0, "PBEsol": -14.8, "RPBE": -12.9, "optB86b-vdW": -13.6}, "800 °C": {"r²SCAN": -4.7, "PBEsol": -4.6, "RPBE": -3.4, "optB86b-vdW": -3.8}}}, "the lowest form, in r²SCAN": {"form": "The guest is on a site of Al, 0.14 Å from its centre. Empty or shared site: Mo (2.6 Å from the guest). An atom of Al (2.8 Å from the guest) stands on a site of Mo.", "guest's nearest atoms' distances, Å": {"Al": [2.77], "Mo": [2.78, 2.78, 2.79, 2.79, 2.86, 2.86, 2.87, 2.88, 2.88, 2.91]}, "guest's moment, μB": 0.0, "relaxation volume, Å³": 1.8, "atoms around the guest (x y z from it, Å)": "Al -1.18 0.00 -2.51; Mo 2.48 -1.26 0.15; Mo 2.48 1.26 0.15; Mo -0.09 2.55 -1.14; Mo -0.09 -2.55 -1.14; Mo -0.07 2.50 1.38; Mo -0.07 -2.51 1.38; Mo -2.59 -1.25 0.10; Mo -2.59 1.25 0.10; Mo 1.18 0.00 2.62; Mo -1.31 0.00 2.59"}, "the highest saddle, in r²SCAN": {"on a hop in which": "an atom of Mo moves 3.11 Å", "that atom's nearest atoms' distances, Å": {"Mo": [2.46, 2.56, 3.14, 3.19], "Al": [2.48, 2.51, 2.56]}, "guest's nearest atoms' distances, Å": {"Mo": [2.78, 2.79, 2.81, 2.83, 2.85, 2.85, 2.85, 2.91, 2.91, 2.94, 3.31], "Al": [2.82]}, "guest's Bader charge, e": -0.66, "guest's Bader volume, Å³": 21.0, "guest's moment, μB": 0.0, "relaxation volume, Å³": 4.8, "atoms around the guest (x y z from it, Å)": "Mo 0.15 -1.24 2.48; Mo -1.06 2.58 -0.08; Mo 0.21 1.29 2.48; Al -2.47 0.28 -1.32; Mo -1.13 -2.60 0.01; Mo 1.40 -2.48 -0.04; Mo 0.15 -1.24 -2.57; Mo 0.15 1.28 -2.55; Mo 1.44 2.53 -0.05; Mo 2.66 0.03 1.19; Mo 2.64 0.03 -1.29; Mo -3.01 -1.18 0.71"}, "path": {"about": "Energies here are r²SCAN's with the quicker settings, over form A, which is the lowest with the final ones. These hops can be repeated without end, and each round advances the guest by 2.47 Å along [0 1 0] on average.", "forms": {"A": {"energy, eV": 0.0, "form": "The guest is on a site of Al, 0.14 Å from its centre. Empty or shared site: Mo (2.6 Å from the guest). An atom of Al (2.8 Å from the guest) stands on a site of Mo."}, "B": {"energy, eV": 0.88, "form": "The guest is on a site of Al, 0.05 Å from its centre. Empty or shared site: Mo (4.4 Å from the guest). An atom of Al (2.8 Å from the guest) stands on a site of Mo."}, "C": {"energy, eV": 0.27, "form": "The guest is on a site of Al, 0.2 Å from its centre. Empty or shared site: Mo (2.6 Å from the guest). An atom of Al (2.8 Å from the guest) stands on a site of Mo."}, "D": {"energy, eV": 1.87, "form": "The guest is on a site of Mo, 0.24 Å from its centre. Empty or shared site: Al (2.5 Å from the guest). An atom of Al (3.0 Å from the guest) stands on a site of Mo."}, "E": {"energy, eV": 1.2, "form": "The guest is on a site of Mo, 0.02 Å from its centre. Empty site: Mo (3.0 Å from the guest)."}}, "hops": [{"from": "A", "to": "B", "in which": "an atom of Mo moves 3.11 Å", "top, eV": 3.66}, {"from": "B", "to": "C", "in which": "an atom of Mo moves 2.29 Å", "top, eV": 1.93}, {"from": "C", "to": "D", "in which": "the guest moves 2.34 Å", "top, eV": 1.89}, {"from": "D", "to": "E", "in which": "an atom of Al moves 2.86 Å", "top, eV": 2.99}, {"from": "E", "to": "E", "in which": "the guest moves 3.01 Å", "top, eV": 2.46}, {"from": "E", "to": "D", "in which": "an atom of Al moves 2.86 Å", "top, eV": 2.99}, {"from": "D", "to": "C", "in which": "the guest moves 2.34 Å", "top, eV": 1.89}, {"from": "C", "to": "B", "in which": "an atom of Mo moves 2.29 Å", "top, eV": 1.93}, {"from": "B", "to": "A", "in which": "an atom of Mo moves 3.11 Å", "top, eV": 3.66}]}, "notes_on_the_results": {"doubts": ["A host atom's hop limits the path, and atoms can take wrong sites well under its top. Cycles with two host atoms on wrong sites weren't tried, so the barrier is an upper bound.", "The host's atoms are arranged otherwise in the lowest pair than round the lone vacancy. The other methods take r²SCAN's choice for each, which may itself make their binding energies differ."]}, "run_times": ["r²SCAN relaxation of the perfect supercell, in our DFT code (128 atoms): 73 s on 16 vCPUs (AMD EPYC).", "r²SCAN single points at the full cutoff, on the fine mesh with a search for lower electronic states, and on the coarse mesh, in our DFT code, 7 runs (127 to 128 atoms): 38 to 56 s each on one H100.", "single points in PBEsol, RPBE, optB86b-vdW, in our DFT code, 4 runs (127 to 128 atoms): 11 to 38 s each on one H100.", "relaxations of a reference crystal or molecule in each functional, in our DFT code, 8 runs (1 to 8 atoms): 5 to 57 s each on 8 vCPUs (AMD EPYC).", "a search for forms and paths with the learned potential PET-MAD-S 1.6, which only proposes structures (127 atoms): 983 s on 8 vCPUs (Intel Xeon).", "a stretch of the search for the lowest path, which is many r²SCAN relaxations and elastic bands, in our DFT code, 2 runs (127 atoms): 260 to 282 s each on one H100.", "a search for forms and paths with the learned potential PET-OMat-S 1.0, which only proposes structures (127 atoms): 735 s on 8 vCPUs (Intel Xeon).", "a search for single sites' forms with the learned potential PET-MAD-S 1.6, which only proposes structures, 2 runs (127 to 128 atoms): 80 to 300 s each on 4 vCPUs (AMD EPYC, Intel Xeon).", "r²SCAN relaxations of one site, in our DFT code, 2 runs (127 to 128 atoms): 132 to 239 s each on 8 vCPUs (AMD EPYC, AMD EPYC 9755)."]}